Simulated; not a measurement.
{"material": "amorphous Ba₀.₆Si₀.₄O₁.₂N₀.₁₃ on GaSb", "family": "amorphous insulators on silicon, germanium and other cubic channels", "design": {"channel": "GaSb", "host": "Ba", "guest": "Si", "share": 0.4, "nitrogen": 0.1}, "what": "one periodic stack of amorphous Ba₀.₆Si₀.₄O₁.₂N₀.₁₃ and GaSb(001), with two interfaces", "formula": "Ba39Ga48N10O88Sb40Si26", "method": "A stack is periodic, with two abrupt interfaces on GaSb(001), and has no native oxide, interlayer, hydrogen or fixed charge. Both of the channel's faces end in Ga. The insulator has just enough extra anions to take the electrons of the faces' cut bonds. The insulator was melted and quenched between the faces by the learned potential PET-MAD, with every mass set to 25 u, under restraints that keep the channel whole, its back bonds free of anions, the anions apart and the film unpolarised. Then r²SCAN relaxed it for up to about eight steps at one k-point, with the channel's inner planes held, and lined up the two sides by the potentials at their atoms. The insulator's edges are medians over 6 cells of the glass alone, which PET-MAD quenched and r²SCAN relaxed. They are from PBE0 with 1/ε∞ of exact exchange, in one snapshot of PET-MAD's zero-point and 300 K vibrations. The channel's edges are HSE06's at r²SCAN's lattice, with the valence edge raised as spin–orbit coupling raises r²SCAN's. The code is our DFT code, but for the channel's lattice and spin–orbit shift and the glass's ε∞, which are VASP's.", "check_against_measurements": {"summary": "This method failed its check, against internal photoemission from one group on 12 channels and photoemission from seven groups on silicon. Between channels, a change in the insulator's conduction edge over the channel's valence edge was 0.68 eV off (root mean square), where 0.5 was allowed and predicting no change gives 0.70. A change of insulator was 0.69 eV off for electrons, against 0.64, and 0.87 for holes, against 0.92. Without silica, both were about twice as far off as predicting no change. Against internal photoemission, the conduction edges of insulators other than silica lay 0.5 eV too low on silicon, on average, and 0.5 eV too high on germanium. Barriers for holes were 0.7 eV too high on average, and Al₂O₃'s and HfO₂'s on silicon 0.9 to 2.3 eV too high. Nine of the alloy channels weren't compared, SiGe among them. The channel's gap, which the barrier for electrons subtracts, is unchecked, as are the density, the permittivity and the bonds.", "properties": {}}, "caveats": ["The potential feels no long-range field, and it sets where the ions near the interface end up, and so the interface's dipole. Melting eight pairs again in r²SCAN moved their mean barriers by up to 0.7 eV, and the standard errors leave that out.", "A stack has a gap if r²SCAN gives it over 0.3 eV at its one k-point. The others are averaged in, and the mean is unsound if they are the majority.", "By our own rule, a cell is partly crystallised if its cations' strongest Bragg peak is over half a perfect crystal's. Glassy ones have 0.15 to 0.4 of it, and some lie between.", "The hybrid's gaps of these glasses can miss those of real films by about 2 eV either way. Silica's is 9.9 eV against a measured 8.9 (Afanas'ev and Stesmans, 2000)."], "this_stack": {"electron_barrier_ev": 2.271, "hole_barrier_ev": 2.395, "r2scan_gap_at_one_k_point_ev": 1.116}, "mean_of_all_stacks": {"electron_barrier_ev": 2.259, "hole_barrier_ev": 2.406, "percent_with_a_gap": 60.0}, "partly_crystallised": false, "strongest_bragg_peak_of_the_cations": 0.136, "mean_atom_of_the_channel_faces": {"bonds_to_insulator_anions": 1.875, "bonds_to_insulator_cations": 0.062, "bonds_along_the_face": 0.0, "share_with_under_four_bonds": 0.188}, "largest_force_left_ev_angstrom": 0.236, "quench_ps": 13.8, "structure_from_learned_potential": {"lattice_angstrom": [[12.272, 0.0, 0.0], [0.0, 12.272, 0.0], [0.0, 0.0, 38.001]], "sites_fractional": [["Ga", 0.9585, 0.9742, 0.4026], ["Ga", 0.2783, 0.2985, 0.4061], ["Ga", 0.0004, 0.5034, 0.3972], ["Ga", 0.2027, 0.6962, 0.4036], ["Ga", 0.4643, 0.9679, 0.3917], ["Ga", 0.7897, 0.3135, 0.4085], ["Ga", 0.4768, 0.4887, 0.3954], ["Ga", 0.7861, 0.764, 0.4128], ["Sb", 0.1277, 0.3716, 0.3615], ["Sb", 0.3674, 0.1365, 0.3647], ["Sb", 0.1218, 0.8721, 0.3679], ["Sb", 0.3621, 0.6281, 0.3595], ["Sb", 0.6316, 0.3773, 0.3642], ["Sb", 0.867, 0.1357, 0.3663], ["Sb", 0.6335, 0.8657, 0.3668], ["Sb", 0.8697, 0.6331, 0.3627], ["Ga", 0.9989, 0.2441, 0.3233], ["Ga", 0.2464, 0.9978, 0.3246], ["Ga", 0.0012, 0.7532, 0.3235], ["Ga", 0.2474, 0.4972, 0.3209], ["Ga", 0.5041, 0.2495, 0.3236], ["Ga", 0.7484, 0.0022, 0.3245], ["Ga", 0.5007, 0.7511, 0.3232], ["Ga", 0.7494, 0.5031, 0.3228], ["Sb", 0.125, 0.125, 0.2826], ["Sb", 0.375, 0.375, 0.2826], ["Sb", 0.125, 0.625, 0.2826], ["Sb", 0.375, 0.875, 0.2826], ["Sb", 0.625, 0.125, 0.2826], ["Sb", 0.875, 0.375, 0.2826], ["Sb", 0.625, 0.625, 0.2826], ["Sb", 0.875, 0.875, 0.2826], ["Ga", 0.0, 0.0, 0.2422], ["Ga", 0.25, 0.25, 0.2422], ["Ga", 0.0, 0.5, 0.2422], ["Ga", 0.25, 0.75, 0.2422], ["Ga", 0.5, 0.0, 0.2422], ["Ga", 0.75, 0.25, 0.2422], ["Ga", 0.5, 0.5, 0.2422], ["Ga", 0.75, 0.75, 0.2422], ["Sb", 0.125, 0.375, 0.2018], ["Sb", 0.375, 0.125, 0.2018], ["Sb", 0.125, 0.875, 0.2018], ["Sb", 0.375, 0.625, 0.2018], ["Sb", 0.625, 0.375, 0.2018], ["Sb", 0.875, 0.125, 0.2018], ["Sb", 0.625, 0.875, 0.2018], ["Sb", 0.875, 0.625, 0.2018], ["Ga", 0.0, 0.25, 0.1615], ["Ga", 0.25, 0.0, 0.1615], ["Ga", 0.0, 0.75, 0.1615], ["Ga", 0.25, 0.5, 0.1615], ["Ga", 0.5, 0.25, 0.1615], ["Ga", 0.75, 0.0, 0.1615], ["Ga", 0.5, 0.75, 0.1615], ["Ga", 0.75, 0.5, 0.1615], ["Sb", 0.125, 0.125, 0.1211], ["Sb", 0.375, 0.375, 0.1211], ["Sb", 0.125, 0.625, 0.1211], ["Sb", 0.375, 0.875, 0.1211], ["Sb", 0.625, 0.125, 0.1211], ["Sb", 0.875, 0.375, 0.1211], ["Sb", 0.625, 0.625, 0.1211], ["Sb", 0.875, 0.875, 0.1211], ["Ga", 0.0013, 0.9966, 0.0805], ["Ga", 0.2436, 0.2554, 0.0805], ["Ga", 0.0077, 0.4906, 0.0797], ["Ga", 0.2573, 0.7462, 0.0804], ["Ga", 0.5015, 0.9942, 0.081], ["Ga", 0.7469, 0.2588, 0.0809], ["Ga", 0.4961, 0.5049, 0.081], ["Ga", 0.7515, 0.7529, 0.0788], ["Sb", 0.1172, 0.3617, 0.035], ["Sb", 0.3707, 0.123, 0.0447], ["Sb", 0.1337, 0.874, 0.0411], ["Sb", 0.3955, 0.6398, 0.0384], ["Sb", 0.6238, 0.386, 0.0395], ["Sb", 0.8747, 0.1307, 0.0422], ["Sb", 0.6199, 0.8734, 0.037], ["Sb", 0.8912, 0.6274, 0.0401], ["Ga", 0.0007, 0.1822, 0.9883], ["Ga", 0.236, 0.0245, 0.0014], ["Ga", 0.0423, 0.7266, 0.9991], ["Ga", 0.2537, 0.5118, 0.0079], ["Ga", 0.5035, 0.2327, 0.0058], ["Ga", 0.7184, 0.0392, 0.0058], ["Ga", 0.5574, 0.7344, 0.9833], ["Ga", 0.7198, 0.5603, 0.0064], ["O", 0.879, 0.5804, 0.5219], ["Si", 0.7845, 0.4468, 0.6695], ["O", 0.5342, 0.5632, 0.4332], ["O", 0.2303, 0.2363, 0.4476], ["Ba", 0.3186, 0.7575, 0.6442], ["Ba", 0.0422, 0.4868, 0.9488], ["O", 0.1164, 0.0946, 0.9825], ["O", 0.4976, 0.8421, 0.7929], ["Ba", 0.0362, 0.8899, 0.7256], ["Si", 0.2207, 0.2931, 0.4883], ["O", 0.0785, 0.2136, 0.6391], ["O", 0.8558, 0.7865, 0.8602], ["O", 0.3198, 0.4602, 0.9666], ["O", 0.6152, 0.1409, 0.9885], ["Si", 0.5845, 0.6565, 0.4586], ["O", 0.2372, 0.6333, 0.5283], ["O", 0.7834, 0.0665, 0.808], ["Si", 0.3128, 0.3854, 0.805], ["N", 0.1502, 0.6246, 0.7371], ["O", 0.8695, 0.9245, 0.5001], ["O", 0.0189, 0.7781, 0.9548], ["O", 0.3351, 0.3355, 0.5045], ["Si", 0.3941, 0.9726, 0.5967], ["Ba", 0.8224, 0.7936, 0.9297], ["Ba", 0.4103, 0.1967, 0.5515], ["O", 0.1412, 0.3881, 0.725], ["Si", 0.9882, 0.8494, 0.6227], ["O", 0.763, 0.25, 0.4501], ["Ba", 0.2777, 0.23, 0.8853], ["O", 0.635, 0.6761, 0.6568], ["O", 0.725, 0.1352, 0.9112], ["Ba", 0.628, 0.255, 0.6236], ["O", 0.7997, 0.1273, 0.7411], ["Si", 0.0044, 0.2361, 0.912], ["Si", 0.4491, 0.1948, 0.7989], ["O", 0.5758, 0.8886, 0.8912], ["Si", 0.3967, 0.7587, 0.7938], ["O", 0.7061, 0.487, 0.6344], ["O", 0.3753, 0.4032, 0.4185], ["O", 0.3475, 0.2678, 0.784], ["O", 0.8611, 0.2044, 0.5191], ["O", 0.3089, 0.7699, 0.762], ["O", 0.9334, 0.9709, 0.6081], ["Ba", 0.0974, 0.9724, 0.9263], ["O", 0.2923, 0.9696, 0.9608], ["Ba", 0.2088, 0.0196, 0.4653], ["O", 0.7032, 0.7001, 0.4471], ["O", 0.7356, 0.3273, 0.5614], ["O", 0.38, 0.9131, 0.427], ["O", 0.101, 0.2984, 0.9323], ["O", 0.9736, 0.1495, 0.7877], ["Si", 0.8258, 0.0729, 0.9301], ["O", 0.8897, 0.9859, 0.9059], ["Ba", 0.7282, 0.0516, 0.4777], ["O", 0.4434, 0.3518, 0.5947], ["O", 0.7269, 0.3795, 0.8841], ["Ba", 0.6196, 0.5479, 0.9088], ["O", 0.2881, 0.7218, 0.4436], ["O", 0.3055, 0.4764, 0.6311], ["Si", 0.4831, 0.8018, 0.9029], ["Ba", 0.1135, 0.4084, 0.6553], ["O", 0.4258, 0.2587, 0.964], ["Si", 0.6252, 0.0044, 0.5598], ["O", 0.6689, 0.1271, 0.5428], ["N", 0.2286, 0.3691, 0.8382], ["O", 0.7713, 0.3154, 0.6709], ["O", 0.9988, 0.0253, 0.4502], ["Ba", 0.0592, 0.6071, 0.4896], ["Ba", 0.806, 0.775, 0.5464], ["O", 0.0617, 0.8402, 0.4813], ["O", 0.3469, 0.653, 0.7037], ["Ba", 0.3335, 0.5455, 0.8695], ["O", 0.208, 0.815, 0.7025], ["O", 0.542, 0.4326, 0.9559], ["O", 0.9273, 0.7496, 0.6025], ["O", 0.6666, 0.6459, 0.5856], ["Ba", 0.6365, 0.9842, 0.7617], ["Ba", 0.3524, 0.5277, 0.4765], ["N", 0.0363, 0.5053, 0.7776], ["N", 0.5439, 0.156, 0.7727], ["O", 0.4963, 0.7591, 0.4607], ["Ba", 0.6528, 0.7734, 0.8386], ["O", 0.4468, 0.6339, 0.7925], ["Si", 0.8148, 0.0321, 0.6079], ["Ba", 0.1924, 0.83, 0.5472], ["Ba", 0.0198, 0.3333, 0.8249], ["Si", 0.4306, 0.4349, 0.6282], ["Si", 0.0223, 0.6274, 0.757], ["O", 0.7631, 0.0665, 0.6443], ["O", 0.9626, 0.851, 0.6648], ["Si", 0.2577, 0.8101, 0.8655], ["O", 0.374, 0.8469, 0.5811], ["O", 0.4464, 0.1822, 0.8404], ["N", 0.9172, 0.7077, 0.7562], ["Ba", 0.8926, 0.5194, 0.588], ["O", 0.0511, 0.1553, 0.8818], ["N", 0.9214, 0.1743, 0.9439], ["O", 0.6214, 0.5601, 0.8263], ["Ba", 0.1896, 0.038, 0.6493], ["Ba", 0.5033, 0.7513, 0.5417], ["Si", 0.6284, 0.5971, 0.623], ["O", 0.7406, 0.497, 0.7067], ["O", 0.0934, 0.0731, 0.7093], ["Ba", 0.2724, 0.759, 0.9553], ["Si", 0.954, 0.9044, 0.4687], ["O", 0.8359, 0.1499, 0.5861], ["O", 0.3962, 0.3863, 0.9074], ["O", 0.0647, 0.4109, 0.5851], ["Ba", 0.0034, 0.6714, 0.8458], ["O", 0.1721, 0.1893, 0.5102], ["O", 0.1009, 0.5965, 0.42], ["Si", 0.1553, 0.4867, 0.7524], ["N", 0.8813, 0.8688, 0.4299], ["Ba", 0.6674, 0.206, 0.8479], ["O", 0.8555, 0.5207, 0.9167], ["Ba", 0.9774, 0.2478, 0.4661], ["Si", 0.3752, 0.8146, 0.4568], ["Ba", 0.0537, 0.2084, 0.5749], ["Si", 0.7774, 0.2078, 0.5512], ["O", 0.4902, 0.381, 0.6625], ["O", 0.5852, 0.6035, 0.4974], ["O", 0.338, 0.8694, 0.493], ["O", 0.3191, 0.7651, 0.8297], ["Si", 0.8414, 0.1568, 0.7809], ["O", 0.9337, 0.333, 0.8911], ["Si", 0.42, 0.387, 0.9494], ["Ba", 0.4965, 0.0195, 0.9435], ["O", 0.1484, 0.6143, 0.9892], ["Ba", 0.7139, 0.3029, 0.9513], ["O", 0.4976, 0.6893, 0.8812], ["O", 0.2042, 0.7041, 0.8855], ["O", 0.1375, 0.396, 0.4856], ["Ba", 0.1531, 0.1955, 0.7507], ["N", 0.6777, 0.6505, 0.9716], ["O", 0.2943, 0.0517, 0.5815], ["O", 0.3577, 0.8532, 0.8921], ["Ba", 0.2456, 0.4643, 0.5644], ["O", 0.6232, 0.9208, 0.5269], ["O", 0.7337, 0.9617, 0.5825], ["N", 0.4789, 0.793, 0.9475], ["O", 0.5769, 0.4747, 0.7646], ["O", 0.8865, 0.4893, 0.8474], ["Ba", 0.6523, 0.2953, 0.7321], ["O", 0.3807, 0.9596, 0.6389], ["O", 0.4354, 0.4373, 0.8166], ["O", 0.9036, 0.496, 0.66], ["Ba", 0.7395, 0.4548, 0.5022], ["Ba", 0.8297, 0.697, 0.6821], ["O", 0.5007, 0.5519, 0.6199], ["O", 0.9067, 0.4081, 0.4217], ["Ba", 0.9168, 0.156, 0.6794], ["Si", 0.5245, 0.5266, 0.7997], ["O", 0.7794, 0.9976, 0.963], ["Ba", 0.7935, 0.506, 0.7824], ["N", 0.514, 0.0304, 0.5824], ["Si", 0.8463, 0.4358, 0.8841], ["O", 0.2702, 0.4668, 0.7736], ["O", 0.7986, 0.2811, 0.7909], ["Ba", 0.5198, 0.5542, 0.7027], ["Ba", 0.9544, 0.9859, 0.8427], ["O", 0.1629, 0.8991, 0.86], ["Si", 0.2562, 0.7159, 0.7258], ["O", 0.1173, 0.8571, 0.6137]]}, "structure_after_r2scan": {"lattice_angstrom": [[12.272, 0.0, 0.0], [0.0, 12.272, 0.0], [0.0, 0.0, 38.001]], "sites_fractional": [["Ga", 0.955, 0.9748, 0.4029], ["Ga", 0.2803, 0.2913, 0.4047], ["Ga", 0.0042, 0.5018, 0.3962], ["Ga", 0.2025, 0.6986, 0.4025], ["Ga", 0.4677, 0.9699, 0.3916], ["Ga", 0.789, 0.3208, 0.4111], ["Ga", 0.4758, 0.4857, 0.3947], ["Ga", 0.782, 0.7637, 0.4124], ["Sb", 0.1289, 0.369, 0.361], ["Sb", 0.3716, 0.1353, 0.3633], ["Sb", 0.1192, 0.8736, 0.368], ["Sb", 0.3612, 0.6264, 0.3593], ["Sb", 0.6347, 0.3803, 0.3644], ["Sb", 0.8641, 0.1367, 0.3676], ["Sb", 0.6337, 0.865, 0.3665], ["Sb", 0.8718, 0.6336, 0.3632], ["Ga", 0.9972, 0.2425, 0.3236], ["Ga", 0.2455, 0.9968, 0.3244], ["Ga", 0.001, 0.7533, 0.3233], ["Ga", 0.2467, 0.4961, 0.3204], ["Ga", 0.5076, 0.2519, 0.3233], ["Ga", 0.7487, 0.0032, 0.3246], ["Ga", 0.4993, 0.7495, 0.3231], ["Ga", 0.752, 0.5053, 0.3226], ["Sb", 0.125, 0.125, 0.2826], ["Sb", 0.375, 0.375, 0.2826], ["Sb", 0.125, 0.625, 0.2826], ["Sb", 0.375, 0.875, 0.2826], ["Sb", 0.625, 0.125, 0.2826], ["Sb", 0.875, 0.375, 0.2826], ["Sb", 0.625, 0.625, 0.2826], ["Sb", 0.875, 0.875, 0.2826], ["Ga", 0.0, 0.0, 0.2422], ["Ga", 0.25, 0.25, 0.2422], ["Ga", 0.0, 0.5, 0.2422], ["Ga", 0.25, 0.75, 0.2422], ["Ga", 0.5, 0.0, 0.2422], ["Ga", 0.75, 0.25, 0.2422], ["Ga", 0.5, 0.5, 0.2422], ["Ga", 0.75, 0.75, 0.2422], ["Sb", 0.125, 0.375, 0.2018], ["Sb", 0.375, 0.125, 0.2018], ["Sb", 0.125, 0.875, 0.2018], ["Sb", 0.375, 0.625, 0.2018], ["Sb", 0.625, 0.375, 0.2018], ["Sb", 0.875, 0.125, 0.2018], ["Sb", 0.625, 0.875, 0.2018], ["Sb", 0.875, 0.625, 0.2018], ["Ga", 0.0, 0.25, 0.1615], ["Ga", 0.25, 0.0, 0.1615], ["Ga", 0.0, 0.75, 0.1615], ["Ga", 0.25, 0.5, 0.1615], ["Ga", 0.5, 0.25, 0.1615], ["Ga", 0.75, 0.0, 0.1615], ["Ga", 0.5, 0.75, 0.1615], ["Ga", 0.75, 0.5, 0.1615], ["Sb", 0.125, 0.125, 0.1211], ["Sb", 0.375, 0.375, 0.1211], ["Sb", 0.125, 0.625, 0.1211], ["Sb", 0.375, 0.875, 0.1211], ["Sb", 0.625, 0.125, 0.1211], ["Sb", 0.875, 0.375, 0.1211], ["Sb", 0.625, 0.625, 0.1211], ["Sb", 0.875, 0.875, 0.1211], ["Ga", 0.9984, 0.9996, 0.0801], ["Ga", 0.2424, 0.2559, 0.0809], ["Ga", 0.0058, 0.4916, 0.0797], ["Ga", 0.2561, 0.7481, 0.0805], ["Ga", 0.5003, 0.9953, 0.0812], ["Ga", 0.7471, 0.2588, 0.0808], ["Ga", 0.4951, 0.5061, 0.0811], ["Ga", 0.75, 0.7545, 0.0791], ["Sb", 0.1169, 0.3625, 0.0353], ["Sb", 0.3681, 0.123, 0.045], ["Sb", 0.1322, 0.8761, 0.0414], ["Sb", 0.3936, 0.6408, 0.0383], ["Sb", 0.6203, 0.3845, 0.0398], ["Sb", 0.8746, 0.1343, 0.041], ["Sb", 0.6183, 0.8748, 0.0372], ["Sb", 0.889, 0.6288, 0.0406], ["Ga", 0.0076, 0.1948, 0.9876], ["Ga", 0.2354, 0.0262, 0.0009], ["Ga", 0.0397, 0.7277, 0.0001], ["Ga", 0.2488, 0.5135, 0.0087], ["Ga", 0.4989, 0.2339, 0.0058], ["Ga", 0.7151, 0.0418, 0.0062], ["Ga", 0.5522, 0.7382, 0.9839], ["Ga", 0.7152, 0.5603, 0.0082], ["O", 0.8745, 0.5731, 0.522], ["Si", 0.7811, 0.4332, 0.6688], ["O", 0.5307, 0.5581, 0.4333], ["O", 0.2311, 0.2294, 0.4463], ["Ba", 0.307, 0.7334, 0.6405], ["Ba", 0.058, 0.5006, 0.9413], ["O", 0.1135, 0.0944, 0.9835], ["O", 0.4837, 0.8294, 0.7911], ["Ba", 0.0345, 0.8732, 0.7272], ["Si", 0.2248, 0.2863, 0.4867], ["O", 0.0744, 0.1906, 0.6389], ["O", 0.84, 0.7882, 0.86], ["O", 0.3133, 0.4649, 0.9667], ["O", 0.6101, 0.1419, 0.9883], ["Si", 0.5821, 0.6547, 0.457], ["O", 0.2208, 0.6245, 0.5251], ["O", 0.7707, 0.0684, 0.81], ["Si", 0.3015, 0.3734, 0.8057], ["N", 0.1444, 0.6064, 0.7352], ["O", 0.8745, 0.912, 0.5012], ["O", 0.021, 0.7811, 0.9557], ["O", 0.3392, 0.331, 0.5021], ["Si", 0.3821, 0.9551, 0.5951], ["Ba", 0.8255, 0.7893, 0.9306], ["Ba", 0.3941, 0.1811, 0.5501], ["O", 0.1346, 0.3714, 0.7206], ["Si", 0.9827, 0.8376, 0.6224], ["O", 0.762, 0.2658, 0.4539], ["Ba", 0.2751, 0.2372, 0.8893], ["O", 0.6372, 0.6673, 0.6522], ["O", 0.7231, 0.1371, 0.911], ["Ba", 0.625, 0.2511, 0.6215], ["O", 0.7856, 0.1221, 0.7426], ["Si", 0.9988, 0.2414, 0.9144], ["Si", 0.4405, 0.1899, 0.8042], ["O", 0.5504, 0.8953, 0.8873], ["Si", 0.3813, 0.7481, 0.7933], ["O", 0.7021, 0.4728, 0.6336], ["O", 0.3749, 0.3979, 0.4172], ["O", 0.3301, 0.2476, 0.789], ["O", 0.8605, 0.1793, 0.5195], ["O", 0.296, 0.7537, 0.7607], ["O", 0.9275, 0.9527, 0.6039], ["Ba", 0.0941, 0.976, 0.9261], ["O", 0.2916, 0.9729, 0.9602], ["Ba", 0.2067, 0.0142, 0.4635], ["O", 0.7045, 0.6896, 0.4461], ["O", 0.7473, 0.3207, 0.5606], ["O", 0.3796, 0.9178, 0.4262], ["O", 0.0939, 0.297, 0.938], ["O", 0.9619, 0.1447, 0.7881], ["Si", 0.8224, 0.0737, 0.9306], ["O", 0.8882, 0.986, 0.9072], ["Ba", 0.7358, 0.0467, 0.4786], ["O", 0.4372, 0.3435, 0.5909], ["O", 0.728, 0.3892, 0.8893], ["Ba", 0.6138, 0.5547, 0.9126], ["O", 0.2907, 0.7241, 0.4418], ["O", 0.3015, 0.4739, 0.6269], ["Si", 0.4694, 0.802, 0.9019], ["Ba", 0.1129, 0.3887, 0.6519], ["O", 0.4201, 0.2642, 0.9643], ["Si", 0.6193, 0.9992, 0.5591], ["O", 0.662, 0.126, 0.5457], ["N", 0.2218, 0.371, 0.8405], ["O", 0.7612, 0.3028, 0.6714], ["O", 0.9946, 0.0235, 0.4511], ["Ba", 0.048, 0.6006, 0.4869], ["Ba", 0.804, 0.7655, 0.5482], ["O", 0.0653, 0.8355, 0.4782], ["O", 0.3436, 0.6377, 0.7023], ["Ba", 0.3363, 0.5469, 0.8651], ["O", 0.2004, 0.7952, 0.6997], ["O", 0.5379, 0.4382, 0.9595], ["O", 0.9142, 0.7329, 0.608], ["O", 0.6719, 0.624, 0.582], ["Ba", 0.6218, 0.9833, 0.7653], ["Ba", 0.3421, 0.5269, 0.4737], ["N", 0.0293, 0.4836, 0.7745], ["N", 0.5382, 0.1584, 0.778], ["O", 0.5011, 0.7628, 0.4557], ["Ba", 0.6382, 0.7671, 0.838], ["O", 0.4275, 0.6219, 0.7965], ["Si", 0.8121, 0.0198, 0.6078], ["Ba", 0.1842, 0.8212, 0.5441], ["Ba", 0.0122, 0.3262, 0.8261], ["Si", 0.4249, 0.4267, 0.6243], ["Si", 0.0212, 0.6107, 0.7576], ["O", 0.7696, 0.0498, 0.6457], ["O", 0.9645, 0.8528, 0.6646], ["Si", 0.239, 0.7971, 0.8655], ["O", 0.3597, 0.83, 0.5793], ["O", 0.4417, 0.1801, 0.8458], ["N", 0.9235, 0.6992, 0.7627], ["Ba", 0.8867, 0.4924, 0.5855], ["O", 0.0463, 0.1651, 0.8833], ["N", 0.9155, 0.1763, 0.945], ["O", 0.6097, 0.549, 0.8248], ["Ba", 0.1811, 0.013, 0.6513], ["Ba", 0.4992, 0.7625, 0.5381], ["Si", 0.6288, 0.5836, 0.6196], ["O", 0.7397, 0.4899, 0.7052], ["O", 0.0896, 0.0575, 0.7117], ["Ba", 0.2701, 0.7611, 0.9571], ["Si", 0.9542, 0.8988, 0.4681], ["O", 0.8328, 0.1392, 0.5872], ["O", 0.3982, 0.3963, 0.9082], ["O", 0.0638, 0.3852, 0.5831], ["Ba", 0.9872, 0.6702, 0.8443], ["O", 0.181, 0.1825, 0.5099], ["O", 0.1066, 0.5938, 0.419], ["Si", 0.1473, 0.4671, 0.7491], ["N", 0.8785, 0.8676, 0.4298], ["Ba", 0.6632, 0.2185, 0.8486], ["O", 0.8642, 0.5442, 0.9134], ["Ba", 0.9763, 0.2487, 0.4679], ["Si", 0.3786, 0.8155, 0.4547], ["Ba", 0.0554, 0.1808, 0.5747], ["Si", 0.7785, 0.197, 0.5516], ["O", 0.4803, 0.3702, 0.6588], ["O", 0.576, 0.6084, 0.4967], ["O", 0.3444, 0.8647, 0.4922], ["O", 0.3034, 0.7628, 0.8288], ["Si", 0.8298, 0.1543, 0.7818], ["O", 0.9375, 0.3485, 0.8953], ["Si", 0.4168, 0.3939, 0.9505], ["Ba", 0.4979, 0.0214, 0.9415], ["O", 0.1432, 0.6145, 0.99], ["Ba", 0.7135, 0.3017, 0.953], ["O", 0.492, 0.6889, 0.8811], ["O", 0.1879, 0.6866, 0.8835], ["O", 0.1393, 0.3878, 0.4849], ["Ba", 0.1449, 0.1862, 0.7516], ["N", 0.6752, 0.6551, 0.9745], ["O", 0.2809, 0.0346, 0.5812], ["O", 0.3372, 0.8378, 0.8932], ["Ba", 0.238, 0.4527, 0.5603], ["O", 0.6287, 0.9228, 0.5243], ["O", 0.7229, 0.955, 0.5836], ["N", 0.4765, 0.7941, 0.9465], ["O", 0.5654, 0.4769, 0.7614], ["O", 0.879, 0.4841, 0.8457], ["Ba", 0.6424, 0.2878, 0.7325], ["O", 0.3726, 0.9387, 0.6374], ["O", 0.4292, 0.4202, 0.8132], ["O", 0.9017, 0.475, 0.6579], ["Ba", 0.7242, 0.4544, 0.5023], ["Ba", 0.8346, 0.6847, 0.6737], ["O", 0.5002, 0.5412, 0.6174], ["O", 0.9107, 0.4101, 0.4223], ["Ba", 0.9132, 0.1466, 0.6814], ["Si", 0.5131, 0.5174, 0.7979], ["O", 0.7722, 0.9986, 0.9629], ["Ba", 0.7856, 0.5015, 0.7802], ["N", 0.5004, 0.0104, 0.5787], ["Si", 0.8462, 0.4462, 0.8851], ["O", 0.2593, 0.4421, 0.7713], ["O", 0.7895, 0.2799, 0.7911], ["Ba", 0.5198, 0.545, 0.6974], ["Ba", 0.9374, 0.9804, 0.8429], ["O", 0.1433, 0.8856, 0.8607], ["Si", 0.2495, 0.6982, 0.7237], ["O", 0.11, 0.8365, 0.6111]]}, "definitions": "The barrier for holes is the channel's valence edge less the insulator's, and that for electrons is the insulator's conduction edge less the channel's. By our own rule, the glass's valence edge passes over one filled level for every 20 anions, which in oxides usually puts it 0.2 to 0.7 eV under the highest, and with nitrogen can put it further. Its conduction edge passes over up to as many empty levels that are spread over fewer than ten atoms.", "run_times": ["r²SCAN and HSE06 on the channel's crystal in our DFT code (8 atoms): 64 s on 16 vCPUs (AMD EPYC).", "melt, quench and vibrations of the glass with PET-MAD, 6 runs (105 atoms): 956 to 3,351 s each on 4 vCPUs (AMD EPYC, Intel Xeon).", "r²SCAN relaxation of the glass in our DFT code, 6 runs (105 atoms): 312 to 780 s each on 16 vCPUs (Intel Xeon).", "levels of the glass in our DFT code, once with HSE06 and twice with dielectric-dependent PBE0, 6 runs (105 atoms): 253 to 724 s each on 16 vCPUs (AMD EPYC, Intel Xeon).", "melt and quench of the insulator on the channel with PET-MAD, 10 runs (251 atoms): 572 to 1,779 s each on 16 vCPUs (AMD EPYC, Intel Xeon).", "r²SCAN relaxation of the stack in our DFT code, 10 runs (251 atoms): 363 to 861 s each on 16 vCPUs (AMD EPYC, Intel Xeon)."]}